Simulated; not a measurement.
{"formula": "La2CuFeO6", "space_group": "C2/m", "property": "orbital make-up of the electronic states", "method": {"name": "r²SCAN+U (U = 3 eV on Cu and 2.5 eV on Fe), with Löwdin's projections of the states", "program": "our DFT code", "known_error": "In our tests on eleven compounds of Cr to Ni, VASP's U, which acts on other orbitals than our DFT code's, gave the d states 1 to 9 points more of the valence edge, in one made the lowest empty state another band's, and moved the d states' centre up by up to 0.4 eV and the anion's p down by up to 0.6 in the five where those were compared, while another choice of orbitals often changes a share by 10 to 60% of itself."}, "notes": ["Our DFT code projects the states on free atoms' orbitals, made orthogonal by Löwdin's method, and our own script averages over energy, so counts and shares are approximate.", "A shell's centre is the mean energy of the middle 80% of its filled states, over all its element's atoms, and its marks are the means around their 10% and 90% points. Its count includes its share of the bonds, so a formally empty shell has one too.", "What a shell has below the lowest energy that is counted, as in the 2s bands of N, O and F, is left out, so its count can be short.", "Energies are from the valence-band top, and states are counted down to −12 eV. A shell may have gaps between its marks, so its centre is a mean and needn't be a level. Weight in a distant band can pull a mark far out, and the centre too.", "The U lowers the filled states of the shell that it acts on and raises the empty ones, so these figures depend on its size.", "The shares of the highest filled and the lowest empty state are means over any states that are degenerate with them. Those within 0.3 eV can differ, since a flatter band nearby can outweigh that state.", "The rest of the states lies in shells that aren't named, such as most elements' outer s, or in no orbital, as between the atoms. Most metals' empty p shells aren't projected on, so their neighbours' counts and shares take in part of that weight.", "The d shell of La is wide enough to take in part of the neighbours' states, so its weight in the filled states can be too high.", "The f shell of La is empty in the free atom, so its count is mixed in from other states, and its weight in the filled states depends much on the projection.", "The remaining notes are on the crystal's structure and ground state.", "In our tests on ten oxides and oxychlorides of divalent Cu, the gap in r²SCAN with a U missed measured ones by 0.4 eV on average, and was from 1.0 too narrow to 0.4 too wide.", "r²SCAN+U can choose the wrong magnetic order, or give one to a crystal that really has none.", "Where Cu is beyond divalent, the gap and the moments can be false: r²SCAN with a U gave both to LaCuO₃, whose films are paramagnetic metals (Wang et al., arXiv:2504.07369, 2025)."], "caution": "The crystal's structure or ground state is in some doubt; see the notes after the results.", "values": {"filled_shells": {"La 5d": {"electrons_per_atom": 1.1, "centre_eV": -3.29, "lower_mark_eV": -5.7, "upper_mark_eV": -1.7}, "La 4f": {"electrons_per_atom": 0.2, "centre_eV": -2.45, "lower_mark_eV": -4.9, "upper_mark_eV": -1.4}, "Cu 3d": {"electrons_per_atom": 9.0, "centre_eV": -4.73, "lower_mark_eV": -6.5, "upper_mark_eV": -2.0}, "Fe 3d": {"electrons_per_atom": 5.6, "centre_eV": -5.9, "lower_mark_eV": -7.0, "upper_mark_eV": -2.1}, "O 2p": {"electrons_per_atom": 4.9, "centre_eV": -2.89, "lower_mark_eV": -5.7, "upper_mark_eV": -1.2}}, "shares_within_0.3_eV_of_the_valence_band_top_percent": {"O 2p": 75, "Fe 3d": 18, "Cu 3d": 2, "La 5d": 1, "La 4f": 1, "the rest": 4}, "shares_within_0.3_eV_of_the_conduction_band_bottom_percent": {"Cu 3d": 49, "O 2p": 40, "Fe 3d": 2, "La 4f": 1, "La 5d": 1, "the rest": 8}, "shares_of_the_highest_filled_state_percent": {"O 2p": 77, "Fe 3d": 20, "the rest": 3}, "shares_of_the_lowest_empty_state_percent": {"Cu 3d": 55, "O 2p": 33, "La 4f": 1, "Fe 3d": 1, "La 5d": 1, "the rest": 10}, "other_spins_edge_below_the_valence_band_top_eV": 0.59, "other_spins_edge_above_the_conduction_band_bottom_eV": 1.76, "top_and_bottom_have_opposite_spins": false}, "structure": {"cell": {"a": 9.544, "b": 5.478, "c": 5.558, "beta": 125.61}, "sites": [["La", "4i", 0.2504, 0, 0.7562], ["Cu", "2a", 0, 0, 0], ["Fe", "2d", 0, 0.5, 0.5], ["O", "4i", 0.2514, 0, 0.3244], ["O", "8j", 0.0397, 0.2511, 0.788]], "relaxed_in": "r²SCAN+U (U = 3 eV on Cu and 2.5 eV on Fe)", "starting_structure": "a calculated one from the Alexandria database"}, "ground_state": {"method": "r²SCAN+U", "program": "our DFT code", "energy_above_hull_meV_per_atom": 0, "magnetic_order": "ferrimagnetic"}, "notes_on_the_results": {"notes": ["The remaining notes are on the crystal's structure and ground state.", "Against the structure on which the magnetic orders were first compared, the lowest one's relaxation strains the crystal by up to 2.6% and shifts atoms by up to 0.09 Å."]}, "run_times": {"this_property": ["Our DFT code, r²SCAN+U single point with density of states (10 atoms, 7×7×7 k-mesh, 13×13×13 k-mesh for the density of states, spin-polarised): 62 s on 16 vCPUs (AMD EPYC)."]}}